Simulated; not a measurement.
{"formula": "AgBiFe2O6(O2)", "space_group": "P1", "property": "orbital make-up of the electronic states", "method": {"name": "r²SCAN+U (U = 2.5 eV on Fe), with Löwdin's projections of the states", "program": "our DFT code", "known_error": "In our tests on eleven compounds of Cr to Ni, VASP's U, which acts on other orbitals than our DFT code's, gave the d states 1 to 9 points more of the valence edge, in one made the lowest empty state another band's, and moved the d states' centre up by up to 0.4 eV and the anion's p down by up to 0.6 in the five where those were compared, while another choice of orbitals often changes a share by 10 to 60% of itself."}, "notes": ["Our DFT code projects the states on free atoms' orbitals, made orthogonal by Löwdin's method, and our own script averages over energy, so counts and shares are approximate.", "A shell's centre is the mean energy of the middle 80% of its filled states, over all its element's atoms, and its marks are the means around their 10% and 90% points. Its count includes its share of the bonds, so a formally empty shell has one too.", "What a shell has below the lowest energy that is counted, as in the 2s bands of N, O and F, is left out, so its count can be short.", "Energies are from the valence-band top, and states are counted down to −12 eV, or −17 for Bi 6s. A shell may have gaps between its marks, so its centre is a mean and needn't be a level. Weight in a distant band can pull a mark far out, and the centre too.", "The U lowers the filled states of the shell that it acts on and raises the empty ones, so these figures depend on its size.", "The shares of the highest filled and the lowest empty state are means over any states that are degenerate with them. Those within 0.3 eV can differ, since a flatter band nearby can outweigh that state.", "The rest of the states lies in shells that aren't named, such as most elements' outer s, or in no orbital, as between the atoms. Most metals' empty p shells aren't projected on, so their neighbours' counts and shares take in part of that weight.", "These states are calculated without spin–orbit coupling, which would split Bi 6p.", "The remaining notes are on the crystal's structure and ground state.", "In our tests on oxides, the gap in r²SCAN with a U missed measured ones by 0.5 eV on average, and was about as often too wide as too narrow.", "r²SCAN+U can choose the wrong magnetic order, or give one to a crystal that really has none."], "caution": "The crystal's structure or ground state is in some doubt; see the notes after the results.", "values": {"filled_shells": {"Ag 4d": {"electrons_per_atom": 9.2, "centre_eV": -4.11, "lower_mark_eV": -6.0, "upper_mark_eV": -1.9}, "Bi 6s": {"electrons_per_atom": 1.7, "centre_eV": -8.41, "lower_mark_eV": -10.1, "upper_mark_eV": -1.0}, "Bi 6p": {"electrons_per_atom": 1.2, "centre_eV": -4.12, "lower_mark_eV": -7.0, "upper_mark_eV": -1.6}, "Fe 3d": {"electrons_per_atom": 5.7, "centre_eV": -5.79, "lower_mark_eV": -7.2, "upper_mark_eV": -2.0}, "O 2p": {"electrons_per_atom": 4.8, "centre_eV": -3.54, "lower_mark_eV": -7.6, "upper_mark_eV": -1.1}}, "shares_within_0.3_eV_of_the_valence_band_top_percent": {"O 2p": 72, "Fe 3d": 14, "Ag 4d": 5, "Bi 6s": 4, "Bi 6p": 2, "the rest": 3}, "shares_within_0.3_eV_of_the_conduction_band_bottom_percent": {"O 2p": 68, "Ag 4d": 19, "Fe 3d": 8, "Bi 6p": 1, "Bi 6s": 1, "the rest": 4}, "shares_of_the_highest_filled_state_percent": {"O 2p": 70, "Fe 3d": 11, "Bi 6s": 9, "Ag 4d": 4, "Bi 6p": 3, "the rest": 3}, "shares_of_the_lowest_empty_state_percent": {"O 2p": 58, "Ag 4d": 25, "Fe 3d": 9, "Bi 6s": 2, "Bi 6p": 1, "the rest": 5}}, "structure": {"cell": {"a": 5.176, "b": 5.337, "c": 6.199, "alpha": 68.15, "beta": 79.24, "gamma": 85.45}, "sites": [["Ag", "1a", 0, 0, 0], ["Bi", "1a", 0.7202, 0.2356, 0.4101], ["Fe", "1a", 0.1661, 0.7362, 0.5416], ["Fe", "1a", 0.6193, 0.585, 0.7795], ["O", "1a", 0.0857, 0.0571, 0.2833], ["O", "1a", 0.3254, 0.7204, 0.0362], ["O", "1a", 0.3332, 0.4316, 0.7141], ["O", "1a", 0.4097, 0.6599, 0.2328], ["O", "1a", 0.4415, 0.907, 0.5714], ["O", "1a", 0.7088, 0.2727, 0.0322], ["O", "1a", 0.8848, 0.8774, 0.7515], ["O", "1a", 0.8933, 0.5498, 0.5281]], "relaxed_in": "r²SCAN+U (U = 2.5 eV on Fe)", "starting_structure": "a calculated one from the Alexandria database"}, "ground_state": {"method": "r²SCAN+U", "program": "our DFT code", "energy_above_hull_meV_per_atom": 156, "magnetic_order": "antiferromagnetic"}, "notes_on_the_results": {"notes": ["The remaining notes are on the crystal's structure and ground state.", "The electrons with a U may settle in several states, and this is the lowest that a search found in this cell."]}, "run_times": {"this_property": ["Our DFT code, r²SCAN+U single point with density of states (24 atoms, 90 k-points, 594-point k-mesh for the density of states, spin-polarised): 6.3 min on 16 vCPUs (AMD EPYC)."]}}